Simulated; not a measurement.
{"formula": "RuIr2Ga4", "space_group": "I4/mmm", "property": "Mössbauer parameters", "of": {"nucleus": "193Ir"}, "method": {"name": "r²SCAN", "program": "dft", "known_error": "These runs use's own PAW data, which differ from the ground state's."}, "notes": ["Spin–orbit coupling is left out, which can move the gradients at and beside Ir. In our tests it moved some heavy elements' by next to nothing, and Bi's in Bi₂Se₃ by over half."], "values": {"sites": {"Ir": {"isomer_shift_mm_per_s": -0.76, "quadrupole_splitting_mm_per_s": -1.07, "Vzz_1e21_V_per_m2": -6.82, "asymmetry": 0.33, "Vzz_axis": "at right angles to c"}}}, "structure": {"cell": {"a": 5.978, "c": 5.916}, "sites": [["Ru", "2a", 0, 0, 0], ["Ir", "4c", 0, 0.5, 0], ["Ga", "8f", 0.25, 0.25, 0.25]], "relaxed_in": "r²SCAN", "starting_structure": "a calculated one from the Alexandria database"}, "ground_state": {"method": "r²SCAN", "program": "dft", "energy_above_hull_meV_per_atom": 83, "magnetic_order": "none"}, "notes_on_the_results": {"notes": ["The parameters are for atoms at rest. Velocities are for the γ ray of 73 keV. The splitting has the sign of eQVzz, for the ground level's tabulated quadrupole moment Q of +751 mb (Stone, IAEA, INDC(NDS)-0833, 2021).", "By Löwdin's projections in the DFT code, Ir's d orbitals hold 8.16 electrons, and dxy + dx²−y² − (dxz + dyz)/2 − dz² is +0.09, with z along the axis of Vzz. These counts move charge from anions to cations, so they compare only between sites with like neighbours, and to about 0.03 electron. A positive imbalance makes Vzz more positive, but uneven p orbitals, which aren't counted, often outweigh it.", "The isomer shift is against Ir metal, from the density at the nucleus by a straight line that is fitted to the measured shifts of 7 sites. So few sites make the known error itself unsure, and five of them are complex ions, which we calculated in salts of our own choice."]}, "run_times": {"this_property": ["r²SCAN single point with electric field gradients (7 atoms, 16×16×16 k-mesh): 60 s on 4 vCPUs (Intel Xeon).", "r²SCAN single point with electric field gradients on a coarser k-mesh as a check (7 atoms, 1,944 k-points): 29 s on 4 vCPUs (Intel Xeon).", "r²SCAN single point (7 atoms, 864 k-points): 9 s on 4 vCPUs (AMD EPYC).", "Together these used 6.5 vCPU-minutes."]}}